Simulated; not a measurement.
{"formula": "Ti3O5", "space_group": "C2/c", "property": "vacancy", "of": {"defect": "O vacancy", "charge": 0}, "method": {"name": "r²SCAN+U (U = 1.4 eV on Ti) supercell, relaxed in a fixed cell", "program": "dft"}, "notes": ["Only the neutral defect was calculated, though in a crystal with a gap a charged one may cost less.", "An element's sites are numbered in the order in which the structure lists them.", "The remaining notes are on the crystal's structure and ground state.", "A real form can lie above another if it is made at high pressure or temperature. DFT can also misrank two forms, as r²SCAN puts rutile above anatase, and hcp Co above bcc.", "r²SCAN+U can choose the wrong magnetic order, or give one to a crystal that really has none.", "A U can give moments to a compound with one d electron that really has none, as it does the metal SrVO₃, and VO₂, whose ions really pair."], "caution": "The crystal's structure or ground state is in some doubt; see the notes after the results.", "structure": {"cell": {"a": 10.406, "b": 5.056, "c": 7.191, "beta": 112.79}, "sites": [["Ti", "4a", 0, 0, 0], ["Ti", "8f", 0.1324, 0.4899, 0.227], ["O", "4e", 0, 0.1877, 0.25], ["O", "8f", 0.0744, 0.3348, 0.942], ["O", "8f", 0.1849, 0.1469, 0.6538]], "relaxed_in": "r²SCAN+U (U = 1.4 eV on Ti)", "starting_structure": "a measured one from the Crystallography Open Database"}, "values": {"formation_energy_with_its_atom_put_in_its_element_eV": null, "element_as": null, "change_of_net_moment_muB": null}, "ground_state": {"method": "r²SCAN+U", "program": "dft", "energy_above_hull_meV_per_atom": 14, "magnetic_order": "ferromagnetic", "kind_of_order_is_decided_in_this_method": false}, "notes_on_the_results": {"notes": ["Its energy isn't settled. The crystal itself has a lower form, into which the defect lets it relax. With the atom put back, the supercell of 96 atoms relaxes to 5 meV per atom under the crystal, or 0.44 eV in all. There O has moved furthest, by 0.13 Å, and to within 0.1 Å the space group is P1. In a metal, so small a gain may come from the sampling of k-points. It changes the moments of atoms over 5.0 Å away by up to 0.5 μB, so the supercell has left the crystal's magnetic state. In a supercell of 96 atoms that repeats every 10.4 Å, the calculation gave 5.95 eV for the vacancy on O2, against O₂'s fitted energy. The vacancy is set against the supercell relaxed without it, which lies 0.44 eV under the undistorted crystal. A lone vacancy's energy in this crystal may be very different, so nothing here counts as a value. A learned potential (PET-OMat) gave DFT its first guess.", "The remaining notes are on the crystal's structure and ground state.", "The crystal lies 14 meV per atom above another structure of this formula, one from our own calculations in space group Cmc2_1.", "The magnetic order is undecided, since the lowest states are too close to rank with confidence."]}, "run_times": {"this_property": ["The learned potential PET-OMat, relaxations of a supercell with a vacancy (95 atoms, 3 defect positions): 80 s on 16 vCPUs (AMD EPYC).", "r²SCAN+U relaxation in a fixed cell, 4 runs (18 k-points, spin-polarised): from 5.3 min (95 atoms, 7 steps) to 38 min (95 atoms, 35 steps) on 16 vCPUs (AMD EPYC), summing to 1.7 h.", "r²SCAN+U single point, 5 runs (spin-polarised): from 10 s (16 atoms, 108 k-points) to 23 min (95 atoms, 18 k-points) on 16 vCPUs (AMD EPYC), summing to 29 min.", "r²SCAN+U single point, 2 runs (144 k-points, spin-polarised): 27 min (96 atoms) and 32 min (95 atoms) on 32 vCPUs (Intel Xeon).", "Together these used 66 vCPU-hours.", "Its runs, timed or not, include those on the perfect crystal, but not any shared ones behind its element's energy."]}}